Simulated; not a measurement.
{"formula": "AgSn3Se4", "space_group": "I4/mmm", "property": "relaxed structure and formation energy", "method": {"name": "r²SCAN+rVV10", "program": "dft"}, "notes": ["A learned potential took the relaxation's first steps, and DFT finished it. No distortion of lower symmetry was looked for, except any that an order of spins or orbitals brings, so the crystal may be unstable against one.", "The values with spin–orbit coupling rest on a further run, with no atom moved. All the others leave it out.", "The hull is built from a list of measured and predicted phases of these elements, in the same method. Most of those were relaxed by a learned potential and then loosely by DFT, which in a few left the potential's cell as it was.", "In our tests the cohesive energies of 22 transition metals missed by 0.4 eV per atom on average, and a compound carries its elements' errors in proportion.", "The states at the Fermi level are averaged over about 0.1 eV.", "A label such as Sn1 counts that element's sites, in the structure's order.", "The formation energy is relative to fcc Ag, grey Sn and trigonal Se."], "values": {"formation_energy_eV_per_atom": -0.377, "energy_above_hull_meV_per_atom": 40, "cohesive_energy_eV_per_atom": 3.42, "band_gap_eV": 0.0, "states_at_fermi_level_per_eV_per_atom": 0.35, "unenhanced_sommerfeld_coefficient_mJ_per_K2_per_mol_of_atoms": 0.83, "density_g_per_cm3": 6.55, "volume_Å3_per_atom": 24.72, "magnetic_order": "none", "formation_energy_with_spin_orbit_eV_per_atom": -0.369, "band_gap_with_spin_orbit_eV": 0.0, "states_at_fermi_level_with_spin_orbit_per_eV_per_atom": 0.35, "dimensions_of_bonding": 3, "is_polar": false, "nearest_neighbours_Å": {"Ag–Se": 2.88, "Sn–Se": 2.91}, "neighbours": {"Ag": "6 Se (2 at 2.88 and 4 at 2.91 Å) [AgSe₆ octahedron]", "Sn1": "6 Se (4 at 2.91 and 2 at 2.94 Å) [SnSe₆ octahedron]", "Sn2": "6 Se at 2.91 Å [SnSe₆ octahedron]", "Se1": "4 Sn at 2.91 Å and 2 Ag at 2.91 Å", "Se2": "1 Ag at 2.88 Å and 5 Sn (4 at 2.91 and 1 at 2.94 Å)"}, "lowest_mixture_of_other_formulas": [{"formula": "SnSe", "space_group": "Pnma", "share_of_atoms": 0.5, "formation_energy_eV_per_atom": -0.478, "structure_is_from": "the Materials Project"}, {"formula": "AgSnSe2", "space_group": "R-3m", "share_of_atoms": 0.5, "formation_energy_eV_per_atom": -0.357, "structure_is_from": "the Materials Project"}], "energy_above_that_mixture_meV_per_atom": 40}, "structure": {"cell": {"a": 5.828, "c": 11.641}, "sites": [["Ag", "2a", 0, 0, 0], ["Sn", "2b", 0, 0, 0.5], ["Sn", "4d", 0, 0.5, 0.25], ["Se", "4c", 0, 0.5, 0], ["Se", "4e", 0, 0, 0.2471]], "relaxed_in": "r²SCAN+rVV10", "before_relaxation": {"source": "a calculated one from the Alexandria database", "space_group": "I4/mmm", "cell": {"a": 5.898, "c": 11.803}, "sites": [["Ag", "2a", 0, 0, 0], ["Sn", "2b", 0, 0, 0.5], ["Sn", "4d", 0, 0.5, 0.25], ["Se", "4c", 0, 0.5, 0], ["Se", "4e", 0, 0, 0.2463]]}}, "notes_on_the_results": {"notes": ["Through its 6 Se, Ag shares edges with 12 Sn, and corners with 4 Ag (Ag–Se–Ag 180°) and 2 Sn. Through its 6 Se, Sn1 shares edges with 4 Ag and 8 Sn, and corners with 2 Ag and 4 Sn (Sn–Se–Sn 180°). Through its 6 Se, Sn2 shares edges with 4 Ag and 8 Sn, and corners with 6 Sn (Sn–Se–Sn 179 to 180°).", "Another structure of this formula, one from Alexandria in space group Cmmm, lies 1 meV per atom below the crystal, which counts as a tie, and has nearly the same volume.", "No lower state came from starting with parallel spins."], "on_the_method": {"known_error": "On compounds with a large volume per atom in our tests, it missed measured formation enthalpies by 0.06 eV per atom and volumes by 1.7% on average. Its competing phases and elements may have used any of our builds. Put on one zero, their energies agreed within 0.13 meV per atom in nine of ten, but about one magnetic run in fifty ended in another state."}}, "run_times": {"relaxation_and_ground_state": ["The learned potential PET-MAD, first guess at the structure, which DFT may not use (8 atoms): 12 s on 4 vCPUs (AMD EPYC).", "r²SCAN+rVV10 single point, 5 runs (8 atoms): from 7 s (200 k-points, light settings) to 16 s (432 k-points) on 4 vCPUs (AMD EPYC), summing to 58 s.", "r²SCAN+rVV10 relaxation, 2 runs (8 atoms): 9 s (200 k-points, 5 steps) and 9 s (432 k-points, 4 steps) on 16 vCPUs (AMD EPYC).", "r²SCAN+rVV10 single point with band energies (8 atoms, 245 k-points, bands at 105 k-points): 7 s on 16 vCPUs (AMD EPYC).", "r²SCAN+rVV10 single point with density of states (8 atoms, 5×5×5 k-mesh, 10×10×10 k-mesh for the density of states): 7 s on 16 vCPUs (AMD EPYC).", "r²SCAN+rVV10+SOC single point with density of states (8 atoms, 5×5×5 k-mesh, 10×10×10 k-mesh for the density of states): 18 s on 16 vCPUs (AMD EPYC).", "Together these used 18 vCPU-minutes."]}}